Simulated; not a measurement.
{"series": "The hops that limit the travel of guests with a vacancy of W in bcc W", "what_changes": "the guest", "about": "These values are gathered from the members' own records, and the series may have further members that aren't given here. A pair of members is compared in the methods that have both. The methods disagree on it if two put it in opposite orders, each by more than any stated margin, and it's otherwise too close to tell if one is within that margin. Signs are counted likewise. A percentage is null where the mean size is within the margin. Agreement between methods doesn't show that they're right.", "quantities": [{"quantity": "the migration volume, in Å³", "methods_and_checks": ["Plane-wave PAW DFT, from supercells' stresses, with each method on its own lattice. This kind missed its check against measurements. The main methods missed five measured migration volumes, all small and four of them in metals, by 93% of their mean size on average, and one in its sign. PBEsol came within 15% on average of ten activation volumes of diffusion in Cu, Ag, Au and Al, but those are mostly the vacancy's formation. Five interstitials' anisotropies at rest in bcc metals came within 4% on average, though four were measured only as one range. No compound or saddle's anisotropy was checked. The k-mesh suits the barrier and the migration volume, in which its error mostly cancels, but is coarse for each state's own relaxation volume and dipole. "], "members": [{"member": "Ag on a site of W paired with a vacancy of W", "note": "The atom that moves most is W.", "PBEsol": 0.8, "r²SCAN": 1.0, "RPBE": 1.0}, {"member": "Al on a site of W paired with a vacancy of W", "note": "The atom that moves most is W.", "PBEsol": 0.7, "r²SCAN": 1.0, "RPBE": 1.0}, {"member": "Au on a site of W paired with a vacancy of W", "note": "The atom that moves most is W.", "PBEsol": 1.0, "r²SCAN": 1.1, "RPBE": 1.2}, {"member": "Co on a site of W paired with a vacancy of W", "note": "The atom that moves most is W.", "PBEsol": -0.3, "r²SCAN": 0.0, "RPBE": -0.1}, {"member": "Cu on a site of W paired with a vacancy of W", "note": "The atom that moves most is W.", "PBEsol": 0.0, "r²SCAN": 0.1, "RPBE": 0.2}, {"member": "Ga on a site of W paired with a vacancy of W", "note": "The atom that moves most is W.", "PBEsol": 0.1, "r²SCAN": 0.3, "RPBE": 0.3}, {"member": "Ge on a site of W paired with a vacancy of W", "note": "The atom that moves most is W.", "PBEsol": 0.1, "r²SCAN": 0.4, "RPBE": 0.4}, {"member": "In on a site of W paired with a vacancy of W", "note": "The atom that moves most is W.", "PBEsol": 0.7, "r²SCAN": 0.9, "RPBE": 1.0}, {"member": "Mg on a site of W paired with a vacancy of W", "note": "The atom that moves most is W.", "PBEsol": 0.6, "r²SCAN": 0.9, "RPBE": 0.8}, {"member": "Mn on a site of W paired with a vacancy of W", "note": "The atom that moves most is W.", "PBEsol": -0.3, "r²SCAN": -0.2, "RPBE": -0.3}, {"member": "Mo on a site of W paired with a vacancy of W", "note": "The atom that moves most is W.", "PBEsol": 0.6, "r²SCAN": 0.8, "RPBE": 0.8}, {"member": "Nb on a site of W paired with a vacancy of W", "note": "The atom that moves most is W.", "PBEsol": 0.6, "r²SCAN": 0.8, "RPBE": 0.8}, {"member": "Ni on a site of W paired with a vacancy of W", "note": "The atom that moves most is W.", "PBEsol": 0.0, "r²SCAN": 0.1, "RPBE": 0.1}, {"member": "Pd on a site of W paired with a vacancy of W", "note": "The atom that moves most is W.", "PBEsol": 0.8, "r²SCAN": 1.0, "RPBE": 1.1}, {"member": "Pt on a site of W paired with a vacancy of W", "note": "The atom that moves most is W.", "PBEsol": 1.0, "r²SCAN": 1.1, "RPBE": 1.3}, {"member": "Ru on a site of W paired with a vacancy of W", "note": "The atom that moves most is W.", "PBEsol": 0.3, "r²SCAN": 0.5, "RPBE": 0.5}, {"member": "Si on a site of W paired with a vacancy of W", "note": "The atom that moves most is W.", "PBEsol": 0.0, "r²SCAN": 0.2, "RPBE": 0.3}, {"member": "Sn on a site of W paired with a vacancy of W", "note": "The atom that moves most is W.", "PBEsol": 0.7, "r²SCAN": 1.0, "RPBE": 1.0}, {"member": "Ta on a site of W paired with a vacancy of W", "note": "The atom that moves most is W.", "PBEsol": 0.7, "r²SCAN": 0.8, "RPBE": 0.8}, {"member": "Ti on a site of W paired with a vacancy of W", "note": "The atom that moves most is W.", "PBEsol": 1.0, "r²SCAN": 1.2, "RPBE": 1.2}, {"member": "Zn on a site of W paired with a vacancy of W", "note": "The atom that moves most is W.", "PBEsol": 0.9, "r²SCAN": 1.1, "RPBE": 1.1}, {"member": "Zr on a site of W paired with a vacancy of W", "note": "The atom that moves most is W.", "PBEsol": 0.6, "r²SCAN": 0.7, "RPBE": 0.7}, {"member": "a vacancy of W", "note": "The hop is a nearest neighbour's into the vacancy, and no other path was searched.", "PBEsol": 0.6, "r²SCAN": 0.8, "RPBE": 0.8}, {"member": "vanadium on a site of W paired with a vacancy of W", "note": "The atom that moves most is W.", "PBEsol": 0.5, "r²SCAN": 0.7, "RPBE": 0.7}], "agreement": {"margin": 0.7, "all methods": {"on_each_member's_sign": {"agree": 6, "disagree": 0, "too_close_to_tell": 18}, "on_each_pair's_order": {"agree": 52, "disagree": 0, "too_close_to_tell": 224}}, "r²SCAN against PBEsol": {"on_each_member's_sign": {"agree": 6, "disagree": 0, "too_close_to_tell": 18}, "on_each_pair's_order": {"agree": 53, "disagree": 0, "too_close_to_tell": 223}, "mean_difference": 0.192, "mean_absolute_difference_as_percent_of_the_mean_size": null, "mean_absolute_difference_in_changes_between_members_as_percent_of_their_mean_size": null}, "RPBE against PBEsol": {"on_each_member's_sign": {"agree": 6, "disagree": 0, "too_close_to_tell": 18}, "on_each_pair's_order": {"agree": 56, "disagree": 0, "too_close_to_tell": 220}, "mean_difference": 0.208, "mean_absolute_difference_as_percent_of_the_mean_size": null, "mean_absolute_difference_in_changes_between_members_as_percent_of_their_mean_size": null}}}]}